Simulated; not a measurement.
{"formula": "AlNbO4", "space_group": "P2/c", "property": "surface energy and band edges", "of": {"face": "(0 1 1)", "termination": "O, with Al at 0.22 Å beneath it as cut"}, "method": {"name": "r²SCAN on a slab, with HSE06 for the band edges that are marked so", "program": "dft", "known_error": "In our tests on ten faces, ionisation energies were on average 0.4 eV off in HSE06 and 0.8 in r²SCAN, and up to 1.1 and 1.7 too low (MgO), and seven faces' affinities 0.3 and 0.4 eV off on average, and up to 0.9 and 1.2; the surface energy is untested."}, "notes": ["The cut breaks 12.1 Al–O (1.88 to 1.90 Å) and 6.0 Nb–O (2.15 Å) bonds per nm², for the two new faces together.", "The slab is bare and stoichiometric. A learned potential (PET-OMat) chose its cut and starting positions, from which r²SCAN relaxed it, with its middle held. A reconstruction may have been missed.", "The remaining notes are on the crystal's structure and ground state.", "In a wide-gap oxide of Ti, V, Nb, Ta, Mo or W, the gap in r²SCAN is typically 0 to 15% below the measured edge of absorption, by our tests."], "structure": {"cell": {"a": 4.542, "b": 5.45, "c": 4.867, "beta": 91.88}, "sites": [["Al", "2e", 0, 0.1572, 0.25], ["Nb", "2f", 0.5, 0.6894, 0.25], ["O", "4g", 0.2227, 0.11, 0.9299], ["O", "4g", 0.2665, 0.3817, 0.4137]], "relaxed_in": "r²SCAN", "starting_structure": "a calculated one from the Alexandria database", "slab": {"atoms": 60, "thickness_A": 18.1, "surface_cell": {"a": 4.54, "b": 7.31, "gamma": 91.3}}}, "values": {"surface_energy_J_per_m2": 1.24, "ionisation_energy_eV": 7.17, "electron_affinity_eV": 3.47, "ionisation_energy_hse06_eV": 7.92, "electron_affinity_hse06_eV": 3.17, "gap_at_face_eV": 3.7, "tensile_surface_stress_averaged_over_directions_N_per_m": 0.3, "outer_atoms_move_out_from_slab_middle_A": {"O": -0.01}}, "ground_state": {"method": "r²SCAN", "program": "dft", "energy_above_hull_meV_per_atom": 15, "magnetic_order": "none"}, "notes_on_the_results": {"notes": ["The remaining notes are on the crystal's structure and ground state.", "The crystal lies 15 meV per atom above another structure of this formula, one from the Materials Project in space group C2/m."]}, "run_times": {"this_property": ["The learned potential PET-OMat, first guess at the structure, which DFT may not use (12 atoms): 7 s on 4 vCPUs (AMD EPYC).", "The learned potential PET-OMat, screening and relaxations of candidate slabs, 3 runs (at most 128 atoms): from 83 s (1 face) to 8.0 min (13 faces) on 16 vCPUs (AMD EPYC), summing to 11 min.", "r²SCAN relaxation in a fixed cell, 6 runs (cell with vacuum): from 8 s (24 atoms, 16 k-points, 5 steps) to 29 s (60 atoms, 12 k-points, 7 steps) on 16 vCPUs (AMD EPYC), summing to 2.0 min.", "r²SCAN single point, 7 runs: from 7 s (12 atoms, 5×5×5 k-mesh) to 21 s (48 atoms, 4 k-points, cell with vacuum) on 4 vCPUs (AMD EPYC), summing to 80 s.", "r²SCAN single point, 5 runs (cell with vacuum): from 9 s (36 atoms, 25 k-points) to 16 s (72 atoms, 9 k-points) on 16 vCPUs (AMD EPYC), summing to 63 s.", "r²SCAN single point with band energies, 3 runs (cell with vacuum): from 21 s (36 atoms, 25 k-points, bands at 38 k-points) to 47 s (60 atoms, 15 k-points, bands at 29 k-points) on 16 vCPUs (AMD EPYC), summing to 97 s.", "r²SCAN single point with band energies, 2 runs (12 atoms, bands at 1 k-point): 5 s (60 k-points) and 6 s (48 k-points) on 4 vCPUs (AMD EPYC).", "HSE06 single point with band energies (12 atoms, 48 k-points, bands at 7 k-points): 11 s on 16 vCPUs (AMD EPYC).", "HSE06 single point, 3 runs (cell with vacuum): from 16 s (24 atoms, 9 k-points) to 20 s (48 atoms, 4 k-points) on 16 vCPUs (AMD EPYC), summing to 54 s.", "Together these used 4.5 vCPU-hours.", "These runs were for 3 cuts of its faces together."]}}